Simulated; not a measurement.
{"property": "hyperfine couplings of a paramagnetic defect, as ESR and ENDOR would see them", "host": "α-Al₂O₃", "formula": "Al2O3", "defect": "La on a site of Al next to Si on a site of Al", "symbol": "La_Al–Si_Al", "charge": 0, "spin_S": "1/2", "method": "Every coupling is calculated by DFT, and not measured, in the plane-wave PAW program VASP 6.6.1 (a patched build), with the tensors as in Szász, Hornos, Marsman and Gali (Phys. Rev. B 88, 075202). Each is under its method's name: the screened hybrid HSE06; DD-PBE0, an unscreened hybrid with a share of 1/ε∞ = 0.322 of exact exchange (with ε∞ from r²SCAN in our DFT code); the meta-GGA r²SCAN; or the GGA PBEsol. With less exact exchange a trapped carrier tends to spread further. The cell has 190 sites, on r²SCAN's lattice from our DFT code, with the Γ point alone, a cutoff of 400 eV and the PAW files Al_GW, La_GW, O and Si_GW. The starting structure and the spin came from an earlier search over sites, shapes and spins, in r²SCAN and HSE06 in our DFT code. HSE06 relaxed it at that spin, aiming at forces under 0.05 eV/Å. Each method was then made self-consistent at that one structure and spin, from HSE06's orbitals. The contact term includes VASP's perturbative term for the core's polarisation at O, which VASP finds with a GGA's potential in every method. It leaves out the frozen core's polarisation at Al, La and Si. No quadrupole coupling is given for La, as the field gradient there depends too much on the PAW file or on spin–orbit coupling. The calculation is scalar-relativistic, with no spin–orbit coupling, and so has no g shift and no orbital term. It has no vibrations either. Nuclear spins, moments and abundances are from EasySpin's table, after Stone (IAEA INDC(NDS)-0658 and 0650).", "lab_check": "For nuclei other than transition-metal guests' own, the method passed its check against 73 measured couplings of 45 centres: HSE06's median error in a coupling's size was 7%, with 65 within 30%. DD-PBE0's was 7%, r²SCAN's 10% and PBEsol's 19%. HSE06's median error in 16 measured quadrupole couplings' sizes was 8%, and 58 of 71 centres had the point group of their source's model. Signs weren't checked, and many of the measured values were read from abstracts or from others' tables. Another 8 measured centres have no finished calculation.", "known_error": "In tests in HSE06 on a few centres, the largest coupling of the atom with the most spin changed by up to 7% in a cell twice as large (5 centres, in SiC, AlN, Si₃N₄ and HfO₂), by up to 3% with a higher cutoff and finer grids (9 centres), and by under 1% when relaxed further (10). In the first two of those tests, weaker couplings changed by up to 11% and 6%. All of those were at the Γ point. For five more centres in smaller cells of InGaZnO₄, In₂O₃ and ZnO, three of them at a mean-value point, the higher cutoff and finer grids changed none by over 4%. In narrower gaps the spin reaches further, and the errors are larger: for Se⁺ in Si, in PBEsol, 512 sites on a mesh changed the nearest Si's coupling by about 20%, and a weaker one by over a factor of two. Each PAW file was tested on a few small radicals or free ions, against all-electron X2C in PySCF in the same functional, with the coupling's operator by our own code. Each isotope below has VASP's error in a for the worst test with s-like spin, and for the worst with pure p or d spin, whose a comes from polarisation alone, where there was such a test. Those errors are percentages of the all-electron HSE06 value, and a positive one lies on the side away from zero. With p or d spin, much of r²SCAN's and PBEsol's difference from HSE06 in a is this error in the core's treatment, so b and the atoms' spins compare the functionals more fairly. The field gradients weren't tested in that way. Quadrupole couplings of B, Zn, Ga, Ge and In may be somewhat off. Searching 61 defects again, with three times the random moves, found a lower state at 7 of their 183 stable charges (4%).", "definitions": "Couplings are for H = S·A·I, with the state's whole spin S, and include the sign of the isotope's magnetic moment. The isotropic part a is the contact term. The axial part b is half of the dipolar principal value of largest size, so an axial tensor has a + 2b along its axis and a − b across it. At g = 2, 28.0 MHz splits a line by 1 mT. Vzz is the electric field gradient's principal value of largest size, and η is |Vxx − Vyy|/|Vzz|. In the methods other than HSE06, b and Vzz are from the principal values whose axes lie nearest to HSE06's. An atom's spin is the net spin, in electrons, of all the space that is nearer to it than to any other atom, so a vacancy's is shared among its neighbours. The parts by angular momentum are those within its PAW sphere, which misses much of a diffuse orbital and can take in some of a neighbour's. Places are in Å from the defect's middle. They and the axes are in the Cartesian frame of the primitive cell below. A small v is a vacancy.", "notes": ["In the search this charge was never the lowest, at any Fermi level in the gap, so it would be seen only out of equilibrium, as after light or irradiation.", "The quadrupole coupling of Al may be somewhat too small, through its PAW file."], "structure_in_HSE06": {"in_words": "One La lies 0.52 Å from a 6-fold site of Al, with 9 O at 2.09 to 2.97 Å. One Si lies 0.35 Å from a 6-fold site of Al, with 3 O at 1.69 to 1.72 Å. Those two atoms are 2.94 Å apart.", "atoms_as_element_x_y_z_spin": ["La -0.02 -1.31 0.67 0.03", "Si 0.02 1.31 -0.67 0.50", "O 0.88 2.65 -1.23 0.03", "O 0.75 -0.05 -1.41 0.08", "O -1.60 1.42 -1.24 0.04", "O -1.09 0.40 1.20 0.11", "O 2.10 -1.54 1.02 0.00", "O -1.12 -3.15 1.03 0.00", "O 1.56 1.31 1.11 0.09", "O -0.75 2.74 1.06 0.04", "O -1.52 -1.48 -1.26 0.00", "O 0.82 -2.72 -1.26 0.00"]}, "spin_on_all_atoms_by_element": {"HSE06": {"Al": 0.03, "La": 0.03, "O": 0.43, "Si": 0.5}, "DD-PBE0": {"Al": 0.03, "La": 0.03, "O": 0.43, "Si": 0.51}, "r²SCAN": {"Al": 0.03, "La": 0.04, "O": 0.42, "Si": 0.51}, "PBEsol": {"Al": 0.04, "La": 0.05, "O": 0.45, "Si": 0.46}}, "isotopes": {"²⁹Si": {"I": "1/2", "γ/2π_MHz/T": -8.465, "natural_abundance_percent": 4.6832, "tests_on_radicals": {"with s-like spin": {"all_electron_a_in_HSE06_MHz": -416, "VASP's_error_percent": {"HSE06": 1, "r²SCAN": -5, "PBEsol": 2}}, "with pure p spin": {"all_electron_a_in_HSE06_MHz": -145, "VASP's_error_percent": {"HSE06": 3, "r²SCAN": -15, "PBEsol": 8}}, "VASP's_error_in_b_in_HSE06_percent": -1}}, "¹³⁹La": {"I": "7/2", "γ/2π_MHz/T": 6.061, "Q_barn": 0.2, "natural_abundance_percent": 99.91, "tests_on_radicals": {"with pure d spin": "none", "with s-like spin": {"all_electron_a_in_HSE06_MHz": 2920, "VASP's_error_percent": {"HSE06": -8, "r²SCAN": -11, "PBEsol": -17}}, "VASP's_error_in_b_in_HSE06_percent": -2}}, "¹⁷O": {"I": "5/2", "γ/2π_MHz/T": -5.774, "Q_barn": -0.0256, "natural_abundance_percent": 0.038, "tests_on_radicals": {"with s-like spin": {"all_electron_a_in_HSE06_MHz": -275, "VASP's_error_percent": {"HSE06": 3, "r²SCAN": 15, "PBEsol": 6}}, "with pure p spin": {"all_electron_a_in_HSE06_MHz": -58.8, "VASP's_error_percent": {"HSE06": 5, "r²SCAN": 69, "PBEsol": 19}}, "VASP's_error_in_b_in_HSE06_percent": 2}}, "²⁷Al": {"I": "5/2", "γ/2π_MHz/T": 11.103, "Q_barn": 0.1466, "natural_abundance_percent": 100.0, "tests_on_radicals": {"with s-like spin": {"all_electron_a_in_HSE06_MHz": 640, "VASP's_error_percent": {"HSE06": -1, "r²SCAN": -5, "PBEsol": 0}}, "with pure p spin": {"all_electron_a_in_HSE06_MHz": -118, "VASP's_error_percent": {"HSE06": 4, "r²SCAN": 11, "PBEsol": -4}}, "VASP's_error_in_b_in_HSE06_percent": 0}}}, "about_the_shells": "No symmetry was imposed on the runs. The approximate point group has those of the crystal's operations that keep the nearby atoms within 0.07 Å (0.2 Å in a flexible network, if its bonds match), and the main spins and their couplings within 15%, in HSE06 or on a mesh if one was run. Spins and tensors are averaged over it, since the supercell and its k-point often have less symmetry than the defect. Where they split like nuclei by more than that, the group found is too low. A shell is the nuclei of one element that lie about as far from the defect's middle and whose principal values match within about 5% of the largest, by symmetry or by chance. Its values are their mean, and its place, neighbours and axis are those of one of them. Only the defect's own atoms, those with the most spin and the most strongly coupled are given, and none that lies nearly as close to the defect's image in the next cell. The values are for one frozen structure, whose spin can be gathered on fewer atoms than ESR finds. A real centre that hops or tunnels between like distortions shows their average, and one on another of the host's sites may differ.", "approximate_point_group": "C1", "shells": [{"nucleus": "²⁹Si", "count": 1, "role": "the defect's own and the one with the most spin in HSE06", "place_Å": "0.02 1.31 -0.67", "neighbours": "3 O at 1.69 to 1.72 Å", "spin_on_each_atom": {"HSE06": 0.503, "DD-PBE0": 0.511, "r²SCAN": 0.507, "PBEsol": 0.458}, "spin_in_its_sphere_in_HSE06": {"s": 0.22, "p": 0.145, "d": 0.008}, "isotropic_a_MHz": {"HSE06": -2142, "DD-PBE0": -2175, "r²SCAN": -2097, "PBEsol": -1973}, "axial_b_MHz": {"HSE06": -50.2, "DD-PBE0": -51.9, "r²SCAN": -50.2, "PBEsol": -42.3}, "principal_values_in_HSE06_MHz": [-2242, -2093, -2090], "axis_of_b_in_HSE06": "0.00 -0.23 0.97"}, {"nucleus": "¹³⁹La", "count": 1, "role": "the defect's own", "place_Å": "-0.02 -1.31 0.67", "from_the_nearest_atom_with_the_most_spin_Å": 2.94, "neighbours": "9 O at 2.09 to 2.97 Å", "spin_on_each_atom": {"HSE06": 0.029, "DD-PBE0": 0.026, "r²SCAN": 0.038, "PBEsol": 0.046}, "spin_in_its_sphere_in_HSE06": {"s": 0.001, "p": 0.001, "d": 0.007, "f": 0.013}, "isotropic_a_MHz": {"HSE06": 41.3, "DD-PBE0": 37.6, "r²SCAN": 55.8, "PBEsol": 58.2}, "axial_b_MHz": {"HSE06": 4.17, "DD-PBE0": 4.13, "r²SCAN": 4.8, "PBEsol": 4.75}, "principal_values_in_HSE06_MHz": [49.6, 38.4, 35.8], "axis_of_b_in_HSE06": "0.03 0.99 -0.12"}, {"nucleus": "¹⁷O", "count": 1, "place_Å": "0.75 -0.05 -1.41", "from_the_nearest_atom_with_the_most_spin_Å": 1.71, "neighbours": "1 Si at 1.71 Å, 2 Al at 1.83 to 1.93 Å and 1 La at 2.55 Å", "spin_on_each_atom": {"HSE06": 0.083, "DD-PBE0": 0.083, "r²SCAN": 0.081, "PBEsol": 0.082}, "spin_in_its_sphere_in_HSE06": {"s": 0.013, "p": 0.054}, "isotropic_a_MHz": {"HSE06": -121, "DD-PBE0": -121, "r²SCAN": -120, "PBEsol": -118}, "core's_part_of_a_in_HSE06_MHz": 7.89, "axial_b_MHz": {"HSE06": -12.4, "DD-PBE0": -12.6, "r²SCAN": -12.2, "PBEsol": -11.6}, "principal_values_in_HSE06_MHz": [-146, -109, -108], "axis_of_b_in_HSE06": "-0.36 0.47 0.81", "quadrupole_coupling_eQVzz/h_MHz": {"HSE06": -3.6, "DD-PBE0": -3.63, "r²SCAN": -3.58, "PBEsol": -3.4}, "η_in_HSE06": 0.99}, {"nucleus": "¹⁷O", "count": 1, "place_Å": "-1.09 0.40 1.20", "from_the_nearest_atom_with_the_most_spin_Å": 2.35, "neighbours": "2 Al at 1.71 to 1.80 Å and 1 La at 2.09 Å", "spin_on_each_atom": {"HSE06": 0.109, "DD-PBE0": 0.109, "r²SCAN": 0.106, "PBEsol": 0.106}, "spin_in_its_sphere_in_HSE06": {"s": 0.011, "p": 0.066}, "isotropic_a_MHz": {"HSE06": -102, "DD-PBE0": -105, "r²SCAN": -107, "PBEsol": -90.3}, "core's_part_of_a_in_HSE06_MHz": 10.1, "axial_b_MHz": {"HSE06": -14.2, "DD-PBE0": -14.4, "r²SCAN": -14.1, "PBEsol": -13.4}, "principal_values_in_HSE06_MHz": [-131, -88.1, -87.8], "axis_of_b_in_HSE06": "-0.41 -0.38 0.83", "quadrupole_coupling_eQVzz/h_MHz": {"HSE06": 2.99, "DD-PBE0": 3.0, "r²SCAN": 2.95, "PBEsol": 3.03}, "η_in_HSE06": 0.58}, {"nucleus": "¹⁷O", "count": 1, "place_Å": "1.56 1.31 1.11", "from_the_nearest_atom_with_the_most_spin_Å": 2.35, "neighbours": "3 Al at 1.81 to 2.01 Å", "spin_on_each_atom": {"HSE06": 0.094, "DD-PBE0": 0.094, "r²SCAN": 0.091, "PBEsol": 0.092}, "spin_in_its_sphere_in_HSE06": {"s": 0.011, "p": 0.058}, "isotropic_a_MHz": {"HSE06": -103, "DD-PBE0": -104, "r²SCAN": -108, "PBEsol": -96.5}, "core's_part_of_a_in_HSE06_MHz": 8.82, "axial_b_MHz": {"HSE06": -12.6, "DD-PBE0": -12.8, "r²SCAN": -12.5, "PBEsol": -11.8}, "principal_values_in_HSE06_MHz": [-128, -90.0, -89.8], "axis_of_b_in_HSE06": "0.67 0.19 0.71", "quadrupole_coupling_eQVzz/h_MHz": {"HSE06": 2.12, "DD-PBE0": 2.15, "r²SCAN": 1.95, "PBEsol": 1.85}, "η_in_HSE06": 0.63}, {"nucleus": "¹⁷O", "count": 1, "place_Å": "-1.60 1.42 -1.24", "from_the_nearest_atom_with_the_most_spin_Å": 1.72, "neighbours": "1 Si at 1.72 Å and 3 Al at 1.92 to 2.09 Å", "spin_on_each_atom": {"HSE06": 0.041, "DD-PBE0": 0.041, "r²SCAN": 0.039, "PBEsol": 0.041}, "spin_in_its_sphere_in_HSE06": {"s": 0.007, "p": 0.027}, "isotropic_a_MHz": {"HSE06": -65.0, "DD-PBE0": -64.2, "r²SCAN": -64.3, "PBEsol": -69.0}, "core's_part_of_a_in_HSE06_MHz": 3.89, "axial_b_MHz": {"HSE06": -6.7, "DD-PBE0": -6.77, "r²SCAN": -6.47, "PBEsol": -6.2}, "principal_values_in_HSE06_MHz": [-78.4, -58.6, -58.0], "axis_of_b_in_HSE06": "0.81 -0.18 0.55", "quadrupole_coupling_eQVzz/h_MHz": {"HSE06": 3.07, "DD-PBE0": 3.09, "r²SCAN": 2.99, "PBEsol": 2.89}, "η_in_HSE06": 0.98}, {"nucleus": "¹⁷O", "count": 1, "place_Å": "0.88 2.65 -1.23", "from_the_nearest_atom_with_the_most_spin_Å": 1.69, "neighbours": "1 Si at 1.69 Å and 3 Al at 1.89 to 2.10 Å", "spin_on_each_atom": {"HSE06": 0.032, "DD-PBE0": 0.032, "r²SCAN": 0.03, "PBEsol": 0.032}, "spin_in_its_sphere_in_HSE06": {"s": 0.005, "p": 0.021}, "isotropic_a_MHz": {"HSE06": -50.9, "DD-PBE0": -49.9, "r²SCAN": -50.4, "PBEsol": -55.9}, "core's_part_of_a_in_HSE06_MHz": 2.99, "axial_b_MHz": {"HSE06": -5.29, "DD-PBE0": -5.34, "r²SCAN": -5.08, "PBEsol": -4.92}, "principal_values_in_HSE06_MHz": [-61.5, -45.8, -45.5], "axis_of_b_in_HSE06": "0.41 0.66 -0.63", "quadrupole_coupling_eQVzz/h_MHz": {"HSE06": -3.03, "DD-PBE0": -3.06, "r²SCAN": -2.98, "PBEsol": -2.84}, "η_in_HSE06": 0.95}, {"nucleus": "²⁷Al", "count": 1, "place_Å": "-2.57 -0.03 1.95", "from_the_nearest_atom_with_the_most_spin_Å": 3.91, "neighbours": "6 O at 1.71 to 2.05 Å", "spin_on_each_atom": {"HSE06": 0.01, "DD-PBE0": 0.009, "r²SCAN": 0.01, "PBEsol": 0.011}, "spin_in_its_sphere_in_HSE06": {"s": 0.005, "p": 0.005, "d": 0.002}, "isotropic_a_MHz": {"HSE06": 49.2, "DD-PBE0": 47.4, "r²SCAN": 51.1, "PBEsol": 56.7}, "axial_b_MHz": {"HSE06": 2.66, "DD-PBE0": 2.68, "r²SCAN": 2.67, "PBEsol": 2.53}, "principal_values_in_HSE06_MHz": [54.5, 46.6, 46.4], "axis_of_b_in_HSE06": "0.96 0.13 -0.25", "quadrupole_coupling_eQVzz/h_MHz": {"HSE06": -14.3, "DD-PBE0": -14.5, "r²SCAN": -13.8, "PBEsol": -13.6}, "η_in_HSE06": 0.26}], "agreement_between_methods": {"about": "Each is against HSE06. The overlap is 1 − Σ|s − s′|/Σ(|s| + |s′|) over all atoms, and is 1 where their spins are the same. The counts and the mean are over the shells above that have a principal value of 5 MHz or more in HSE06, and the mean is of the changes' sizes, in the principal value whose axis lies nearest to that of HSE06's largest.", "DD-PBE0": {"overlap_of_the_atoms'_spins": 0.99, "shells_with_the_same_sign_of_a": "8 of 8", "same_strongest_shell": true, "mean_change_in_the_largest_principal_value_percent": 2}, "r²SCAN": {"overlap_of_the_atoms'_spins": 0.98, "shells_with_the_same_sign_of_a": "8 of 8", "same_strongest_shell": true, "mean_change_in_the_largest_principal_value_percent": 6}, "PBEsol": {"overlap_of_the_atoms'_spins": 0.95, "shells_with_the_same_sign_of_a": "8 of 8", "same_strongest_shell": true, "mean_change_in_the_largest_principal_value_percent": 11}}, "host_crystal": {"space_group": "R-3c", "primitive_cell_Å": ["-4.7596 0.0000 0.0000", "2.3798 -4.1219 0.0000", "-2.3798 1.3740 4.3321"], "supercell_matrix": [[-2, -3, -1], [0, 2, -1], [3, 0, -1]], "nearest_image_Å": 12.7}, "run_times": ["a rough start in PBEsol or PBEsol+U, an HSE06 relaxation, and the couplings in HSE06 and then in the three other methods, in VASP (190 atoms): 22,937 s on 16 vCPUs (Intel Xeon)."]}